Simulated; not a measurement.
{"material": "amorphous SiO₂/largely crystalline HfO₂ with an oxide layer of 50% Ga and 50% Ta", "family": "dipole layers between amorphous silica and largely crystalline hafnia", "design": {"dopant": "Ta", "codopant": "Ga", "share": 50}, "added_cations_1e14_per_cm2": {"Ga": 3.63, "Ta": 3.63}, "method": "Learned potentials made this structure. NEP89 quenched the two films, and PET-MAD relaxed them, and then, with every mass set to 25 u, melted the middle of the stack at 5000 K, held it at 3200 K for 4.5 ps, cooled it to 1400 K in 9 ps and then to 100 K, and relaxed it. r²SCAN at 500 eV (PAW, Γ point, dipole correction) then relaxed it for up to 12 steps, towards 0.12 eV/Å. Atoms tagged 0 stayed where the potentials put them, and those tagged 2 moved as one body. The undoped stacks' and crystalline oxides' values were calculated beforehand in the DFT code, with the same PAW files. A threshold shift is the vacuum step of a blank, which is the same stack with a layer of HfO₂, less this stack's.", "check_against_measurements": "This method missed its check: for six elements, differences between mean shifts were 0.32 V off, where 0.25 was allowed and predicting no change gives 0.44. That supports a large change's direction, and not its size. The other quantities are unchecked. No measured shift was compared for Ga.", "limits": "There is no silicon channel, gate metal or fixed charge, and the layer was put at the interface by hand. The potentials have no explicit long-range electrostatics. PET-MAD's energies favour large dipoles more than r²SCAN's do, so it probably exaggerates differences between layers. The slab's free faces can set its gap. The melt's height is fixed by an assumed volume for each oxide, which the added thickness mostly repeats.", "note": "This is one small glass. Its step scatters from glass to glass by 0.6 to 1.2 V, depending on the layer, so only the mean of many is a prediction. A state's shares are as the DFT code divides it among the atoms, and another division would give other shares.", "zero_of_the_shifts": "The blank only adds HfO₂ to HfO₂, which should shift nothing, yet its vacuum step lies 0.26 ± 0.05 V from that of the stack with no layer, for an unknown cause. So the zero of these shifts is unsure by about that much, and those from the blank were mostly more negative than the measured ones.", "threshold_shift_of_all_cells_V": {"mean": 0.022, "standard_error": 0.058, "cells": 127, "mean_from_the_stack_with_no_layer": 0.29}, "r2SCAN": {"vacuum_step_hafnia_less_silica_eV": -0.767, "slab_gap_eV": 2.959, "highest_filled_state_shares": {"Si": 0.0, "O": 0.95, "Hf": 0.05, "Ta": 0.0, "Ga": 0.0}, "lowest_empty_state_shares": {"Si": 0.01, "O": 0.38, "Hf": 0.06, "Ta": 0.54, "Ga": 0.01}, "threshold_shift_V": -1.074, "largest_force_left_eV_per_angstrom": 0.053, "dopants": {"Ga": {"effective_coordination_number": 4.35, "oxygen_bond_angstrom": 1.882, "share_of_its_oxygens_on_Si": 0.22, "share_of_its_oxygens_on_Hf": 0.72}, "Ta": {"effective_coordination_number": 4.89, "oxygen_bond_angstrom": 1.937, "share_of_its_oxygens_on_Si": 0.25, "share_of_its_oxygens_on_Hf": 0.5}}, "Si_O_Si_bridges": 42, "oxygens_on_one_Si": 12, "O_O_bonds": 0}, "structure_from_the_learned_potentials": {"cell_angstrom": [10.5, 10.5, 29.0], "elements": "Si O O O O Si Si O O O Si O Si O O Si Si O Si Si O O O O O O O Si O O Si O O O O O O O Si O Si Si O O Si O Si O O O O Si O O O O Si O O O Si O O Si O O Si O O Si Si Si O O O O Hf O O Hf Hf O O O O O Hf O O O O O Hf O O O Hf O O O O O O Hf O O Hf Hf Hf O O O O O Hf O O Hf Hf Hf O O Hf O O Hf O O O O Hf Hf O O Hf O Hf O Hf Hf O Hf Hf O Ta O O O O O Ga O O Ta Ga Ta O O Ta O O Ga O O O O O Ga", "tags": "111110100100100011010101010011010011110010011010100100100001111001011011112111211211121112121122212211112122121221111112222221212122112222122222111111111111111111111111", "positions_angstrom": [[8.834, 3.92, 11.989], [5.459, 8.03, 12.089], [10.062, 9.776, 11.796], [1.844, 5.197, 18.085], [0.474, 1.892, 14.644], [1.683, 9.349, 5.846], [9.139, 6.917, 9.526], [3.358, 4.165, 8.442], [4.925, 0.256, 5.604], [9.56, 5.874, 10.661], [9.61, 0.079, 6.031], [5.833, 0.377, 8.071], [1.536, 1.27, 13.516], [0.012, 7.313, 8.723], [5.95, 8.423, 5.275], [5.747, 9.278, 8.341], [8.022, 2.195, 9.929], [2.78, 2.265, 13.729], [7.364, 8.308, 6.119], [4.983, 1.698, 10.937], [2.105, 6.207, 7.69], [8.585, 2.49, 12.654], [8.967, 1.576, 5.853], [8.543, 0.476, 14.625], [4.511, 8.769, 7.395], [8.547, 8.093, 10.507], [7.072, 8.589, 7.702], [4.584, 9.181, 5.801], [9.241, 1.237, 10.397], [0.96, 1.387, 12.017], [1.116, 0.447, 8.152], [4.988, 2.53, 12.352], [8.209, 4.13, 6.543], [3.106, 8.949, 5.123], [9.598, 7.753, 13.174], [1.324, 6.614, 11.697], [6.501, 1.776, 10.334], [4.739, 0.161, 11.47], [8.014, 2.541, 6.775], [8.266, 6.064, 8.443], [8.93, 8.667, 12.017], [0.682, 6.831, 7.318], [0.907, 7.991, 6.24], [7.563, 9.219, 12.747], [4.699, 9.101, 11.115], [1.533, 2.036, 8.137], [6.298, 8.451, 13.394], [8.243, 2.182, 8.347], [1.373, 4.842, 9.831], [2.145, 10.183, 7.158], [6.48, 2.259, 6.367], [0.07, 0.534, 10.949], [10.131, 0.107, 7.588], [10.202, 5.732, 6.662], [7.666, 1.666, 16.796], [7.892, 6.78, 5.95], [8.597, 5.654, 6.894], [3.987, 2.076, 7.177], [8.492, 9.428, 5.711], [0.95, 4.624, 15.503], [0.513, 5.356, 11.094], [5.569, 8.824, 9.812], [8.298, 3.696, 10.476], [5.31, 1.259, 6.808], [0.48, 10.253, 5.152], [3.812, 2.034, 9.811], [3.064, 2.584, 8.375], [1.045, 0.066, 9.726], [3.143, 8.658, 11.031], [2.675, 5.5, 9.01], [2.848, 7.128, 11.55], [0.156, 3.252, 15.546], [0.423, 2.246, 19.954], [2.659, 2.84, 18.827], [1.936, 9.21, 22.063], [1.437, 7.549, 15.156], [7.555, 3.484, 17.328], [4.9, 4.85, 13.847], [8.934, 9.21, 22.061], [2.987, 8.661, 14.483], [0.407, 3.796, 18.744], [3.686, 8.883, 23.876], [9.411, 6.956, 15.782], [10.361, 9.516, 16.178], [10.464, 10.309, 20.231], [1.932, 1.237, 21.861], [9.46, 0.796, 16.284], [0.217, 5.181, 20.241], [5.717, 3.157, 18.051], [5.435, 3.958, 22.061], [8.774, 3.088, 18.868], [8.936, 3.962, 22.065], [7.167, 9.363, 18.696], [3.5, 0.09, 20.106], [3.685, 1.191, 23.816], [0.184, 6.443, 23.826], [3.687, 10.322, 22.345], [0.15, 7.678, 19.909], [7.185, 6.442, 23.821], [1.936, 3.961, 22.06], [8.78, 7.955, 18.067], [7.356, 0.183, 20.16], [1.709, 10.492, 18.305], [3.469, 9.449, 18.417], [0.188, 3.632, 23.875], [7.164, 7.91, 20.072], [5.435, 7.737, 23.451], [0.184, 10.324, 22.346], [5.466, 6.464, 19.687], [7.184, 3.632, 23.877], [5.174, 9.198, 14.29], [0.184, 8.885, 23.874], [8.933, 1.238, 21.865], [1.626, 7.768, 17.913], [0.714, 6.263, 16.653], [7.157, 9.154, 16.241], [9.672, 5.413, 17.906], [9.067, 1.294, 19.855], [8.896, 6.553, 19.743], [8.934, 7.738, 23.452], [8.936, 6.489, 21.867], [3.686, 6.441, 23.823], [5.434, 2.486, 23.451], [5.433, 1.237, 21.865], [0.185, 1.191, 23.818], [2.046, 6.564, 19.723], [7.183, 8.883, 23.876], [4.623, 5.568, 17.99], [5.433, 6.485, 21.868], [3.755, 7.824, 19.54], [8.935, 2.486, 23.451], [1.934, 7.739, 23.455], [5.396, 10.09, 17.958], [7.192, 5.341, 20.043], [0.186, 5.076, 22.352], [5.436, 9.208, 22.059], [3.686, 5.075, 22.35], [7.186, 1.19, 23.822], [0.158, 9.18, 18.528], [7.186, 5.073, 22.35], [1.934, 6.489, 21.87], [1.935, 2.486, 23.447], [7.186, 10.324, 22.348], [3.685, 3.632, 23.875], [6.633, 5.145, 14.239], [7.845, 4.972, 12.822], [6.565, 3.218, 14.698], [6.792, 7.181, 14.387], [10.454, 4.241, 12.148], [9.036, 3.402, 15.392], [2.086, 1.299, 19.857], [7.103, 5.363, 16.153], [1.939, 10.233, 13.891], [3.998, 3.852, 17.825], [10.253, 8.318, 14.749], [7.604, 7.333, 16.484], [9.013, 0.012, 18.18], [3.836, 3.528, 15.996], [4.531, 2.737, 14.26], [0.227, 2.51, 17.021], [3.457, 6.287, 10.218], [5.405, 10.074, 16.011], [3.67, 5.363, 20.269], [3.287, 7.226, 13.114], [6.321, 7.332, 17.853], [3.671, 9.212, 16.31], [5.027, 1.183, 15.127], [8.005, 2.139, 14.273]]}, "structure_after_r2SCAN": {"cell_angstrom": [10.5, 10.5, 29.0], "elements": "Si O O O O Si Si O O O Si O Si O O Si Si O Si Si O O O O O O O Si O O Si O O O O O O O Si O Si Si O O Si O Si O O O O Si O O O O Si O O O Si O O Si O O Si O O Si Si Si O O O O Hf O O Hf Hf O O O O O Hf O O O O O Hf O O O Hf O O O O O O Hf O O Hf Hf Hf O O O O O Hf O O Hf Hf Hf O O Hf O O Hf O O O O Hf Hf O O Hf O Hf O Hf Hf O Hf Hf O Ta O O O O O Ga O O Ta Ga Ta O O Ta O O Ga O O O O O Ga", "tags": "111110100100100011010101010011010011110010011010100100100001111001011011112111211211121112121122212211112122121221111112222221212122112222122222111111111111111111111111", "positions_angstrom": [[8.857, 3.8, 11.998], [5.483, 7.901, 12.014], [10.035, 9.683, 11.799], [1.873, 4.798, 17.945], [0.354, 1.539, 14.55], [1.683, 9.349, 5.846], [9.144, 6.898, 9.518], [3.358, 4.165, 8.442], [4.925, 0.256, 5.604], [9.568, 5.859, 10.652], [9.61, 0.079, 6.031], [5.833, 0.377, 8.071], [1.501, 1.002, 13.474], [0.012, 7.313, 8.723], [5.95, 8.423, 5.275], [5.747, 9.278, 8.341], [8.019, 2.122, 9.926], [2.716, 2.0, 13.79], [7.364, 8.308, 6.119], [4.961, 1.639, 10.943], [2.105, 6.207, 7.69], [8.689, 2.34, 12.623], [8.967, 1.576, 5.853], [8.304, 0.272, 14.588], [4.511, 8.769, 7.395], [8.514, 8.062, 10.467], [7.072, 8.589, 7.702], [4.584, 9.181, 5.801], [9.218, 1.115, 10.352], [0.975, 1.246, 11.973], [1.116, 0.447, 8.152], [4.906, 2.424, 12.366], [8.209, 4.13, 6.543], [3.106, 8.949, 5.123], [9.608, 7.557, 13.064], [1.35, 6.549, 11.709], [6.497, 1.74, 10.358], [4.747, 0.084, 11.437], [8.014, 2.541, 6.775], [8.266, 6.064, 8.443], [8.921, 8.55, 11.993], [0.682, 6.831, 7.318], [0.907, 7.991, 6.24], [7.564, 9.04, 12.763], [4.699, 9.022, 11.114], [1.533, 2.036, 8.137], [6.295, 8.245, 13.354], [8.243, 2.182, 8.347], [1.366, 4.835, 9.816], [2.145, 10.183, 7.158], [6.48, 2.259, 6.367], [0.047, 0.421, 10.921], [10.131, 0.107, 7.588], [10.202, 5.732, 6.662], [7.624, 1.442, 16.911], [7.892, 6.78, 5.95], [8.597, 5.654, 6.894], [3.987, 2.076, 7.177], [8.492, 9.428, 5.711], [0.924, 4.243, 15.369], [0.507, 5.32, 11.094], [5.527, 8.764, 9.784], [8.347, 3.611, 10.475], [5.31, 1.259, 6.808], [0.48, 10.253, 5.152], [3.812, 2.005, 9.801], [3.064, 2.584, 8.375], [1.044, -0.008, 9.702], [3.138, 8.579, 11.118], [2.675, 5.5, 9.01], [2.887, 7.018, 11.56], [0.096, 2.896, 15.468], [0.441, 1.767, 19.839], [2.594, 2.482, 18.772], [1.964, 8.725, 21.906], [1.452, 7.235, 15.061], [7.571, 3.263, 17.439], [4.787, 4.625, 13.949], [8.963, 8.725, 21.905], [2.977, 8.414, 14.426], [0.472, 3.338, 18.657], [3.715, 8.399, 23.719], [9.436, 6.624, 15.665], [10.308, 9.231, 16.044], [10.446, 9.855, 20.082], [1.96, 0.753, 21.705], [9.321, 0.487, 16.19], [0.253, 4.758, 20.099], [5.698, 2.994, 18.139], [5.463, 3.474, 21.905], [8.844, 2.754, 18.89], [8.964, 3.477, 21.908], [7.166, 8.987, 18.59], [3.529, -0.338, 19.984], [3.713, 0.706, 23.659], [0.212, 5.958, 23.669], [3.715, 9.838, 22.188], [0.194, 7.254, 19.752], [7.214, 5.957, 23.664], [1.965, 3.477, 21.903], [8.794, 7.57, 17.956], [7.36, -0.226, 20.052], [1.732, 10.084, 18.196], [3.472, 9.015, 18.322], [0.216, 3.147, 23.718], [7.174, 7.496, 19.95], [5.463, 7.253, 23.295], [0.213, 9.84, 22.189], [5.513, 6.103, 19.513], [7.212, 3.148, 23.72], [5.171, 8.989, 14.243], [0.213, 8.401, 23.718], [8.961, 0.754, 21.708], [1.662, 7.379, 17.788], [0.726, 5.87, 16.517], [7.192, 8.89, 16.176], [9.698, 5.022, 17.771], [9.068, 0.887, 19.722], [8.95, 6.131, 19.586], [8.963, 7.254, 23.295], [8.965, 6.005, 21.711], [3.715, 5.957, 23.667], [5.463, 2.002, 23.294], [5.461, 0.752, 21.708], [0.213, 0.707, 23.661], [2.06, 6.155, 19.576], [7.212, 8.398, 23.719], [4.569, 5.391, 17.788], [5.461, 6.0, 21.711], [3.753, 7.406, 19.493], [8.964, 2.002, 23.294], [1.963, 7.254, 23.298], [5.388, 9.721, 17.881], [7.23, 4.919, 19.731], [0.214, 4.592, 22.196], [5.464, 8.724, 21.902], [3.714, 4.591, 22.193], [7.214, 0.706, 23.665], [0.167, 8.801, 18.38], [7.214, 4.589, 22.193], [1.962, 6.005, 21.714], [1.964, 2.002, 23.29], [7.215, 9.84, 22.191], [3.713, 3.148, 23.718], [6.55, 4.901, 14.221], [7.801, 4.775, 12.815], [6.503, 2.974, 14.597], [6.761, 6.948, 14.319], [10.458, 4.188, 12.13], [8.979, 3.088, 15.383], [2.125, 0.883, 19.731], [7.116, 5.088, 16.089], [1.902, 9.957, 13.8], [3.961, 3.65, 17.901], [10.279, 8.003, 14.661], [7.628, 7.052, 16.365], [8.994, -0.381, 18.059], [3.812, 3.233, 16.069], [4.451, 2.521, 14.321], [0.193, 2.13, 16.924], [3.489, 6.241, 10.21], [5.401, 9.826, 15.96], [3.72, 4.826, 20.026], [3.395, 6.98, 13.093], [6.323, 7.045, 17.715], [3.656, 8.905, 16.229], [4.98, 0.943, 15.132], [7.954, 1.954, 14.168]]}, "run_times": ["melt and quench of 2 cells with the learned potential PET-MAD, 64 runs (168 atoms): 1,980 to 5,431 s each on 4 vCPUs (AMD EPYC, Intel Xeon).", "r²SCAN relaxation, 128 runs (168 atoms): 87 to 1,129 s each on 16 vCPUs (AMD EPYC, Intel Xeon).", "HSE06 single point, 4 runs (168 atoms): 411 to 964 s each on 16 vCPUs (AMD EPYC, Intel Xeon)."]}